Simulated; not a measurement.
{"formula": "Zr3PdAl3Ge2", "space_group": "P-62m", "property": "plasma frequency and Fermi velocity", "method": {"name": "r²SCAN", "program": "The DFT code and BoltzTraP2 26.3.1", "known_error": "In our tests on 28 metals, its plasma frequencies missed the measured ones by 13% in the median and were mostly too high, most of all in the magnets Fe and FeSn, at 1.7 and 2.6 times the measured."}, "notes": ["BoltzTraP2 interpolated the bands from 126 irreducible k-points. The sums over the Fermi surface are at 300 K, without spin–orbit coupling. The plasma frequency is Drude's, unscreened. All electrons are taken to have one mean free path λ, which isn't calculated. Correlations that make electrons heavier are left out.", "These are the figures of the magnetic order that is given, and can change much with that order."], "caution": "The crystal's structure or ground state is in some doubt; see the notes after the results.", "structure": {"cell": {"a": 6.81, "c": 3.914}, "sites": [["Zr", "3f", 0.4129, 0, 0], ["Pd", "1a", 0, 0, 0], ["Al", "3g", 0.7581, 0, 0.5], ["Ge", "2d", "1/3", "2/3", 0.5]], "relaxed_in": "r²SCAN", "starting_structure": "a calculated one from the Alexandria database"}, "values": {"plasma_frequency_eV": 2.6, "rms_fermi_velocity_1e5_m_per_s": 2.92, "resistivity_times_mean_free_path_1e-16_ohm_m2": 25.0, "lowest_plasma_frequency_eV": 2.14, "highest_plasma_frequency_eV": 2.8, "resistivity_times_mean_free_path_along_best_axis_1e-16_ohm_m2": 23.2, "resistivity_times_mean_free_path_along_worst_axis_1e-16_ohm_m2": 29.6, "spin_polarisation_of_current_percent": 3}, "ground_state": {"method": "r²SCAN", "program": "dft", "energy_above_hull_meV_per_atom": 70, "magnetic_order": "ferromagnetic"}, "notes_on_the_results": {"notes": ["The plasma frequency is 2.80 eV in the ab plane and 2.14 along c, with a root mean square of 2.60.", "The resistivity times λ is 23.2 × 10⁻¹⁶ Ω m² in the ab plane and 29.6 along c, with a harmonic mean of 25.0.", "The mean plasma frequency is 1.86 eV for the majority spin and 1.81 eV for the minority spin, which add in squares. In these sums the two spins have 0.38 and 0.14 states per eV and atom, with root-mean-square velocities of 2.46 and 3.89 × 10⁵ m/s. With one relaxation time, the current's spin polarisation is 3%, in favour of the majority spin.", "The remaining notes are on the crystal's structure and ground state.", "DFT often gives a metal weak moments that the real one lacks, so this one's may not be real."]}, "run_times": {"this_property": ["r²SCAN single point with band energies, 3 runs (9 atoms, 832 k-points, spin-polarised): from 17 s (bands at 56 k-points) to 24 s (bands at 320 k-points) on 16 vCPUs (AMD EPYC), summing to 62 s.", "BoltzTraP2, band interpolation and Boltzmann transport, 2 runs (9 atoms, 9 bands): 6 s (56 irreducible k-points) and 6 s (126 irreducible k-points) on 4 vCPUs (AMD EPYC).", "Together these used 17 vCPU-minutes."]}}